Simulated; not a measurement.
{"material": "amorphous Si₉₁B₉ oxynitride with 38% N", "family": "silicate glasses and oxynitrides", "design": {"base": "Si", "second": "B", "second_percent": 9, "third": null, "third_percent": 0, "fourth": null, "fourth_percent": 0, "nitrogen": 38}, "nominal_atomic_percent": {"B": 3.41, "N": 23.62, "O": 38.54, "Si": 34.43}, "method": "One cell of this glass, which learned potentials quenched from the melt and DFT then relaxed. One cell's values scatter about the glass's. Springs kept the hot anions from pairing. So fast a quench leaves more disorder than a real glass has, and the composition may really crystallise or unmix. VASP then calculated the cells in r²SCAN+rVV10 at one k-point, without spin. A cell counts as relaxed if no force is over 0.15 eV/Å. A learned potential proposes how the ions follow a strain or a field, and directions in which it slides are pinned. That can leave one cell's modulus a fifth too high. The moduli are Voigt's averages, an upper bound. Neighbours are counted within 1.32 times the cation's usual distance to its three nearest anions, and their means are over the cations. The mean bond length averages each kind of bond's median. The formation energy is from the elements' crystals and molecules, whose runs had their own cutoff and k-meshes, with no correction. The electrons' responses are plain r²SCAN's. The spectrum is of independent electrons on a finer mesh, with the empty bands raised by HSE06's shift. Tauc's line is fitted where α is 30,000 to 200,000 per cm, and no gap is given where it ends well below the cells' lowest transitions. The index is at 633 nm, from ε∞ in a finite field, with that spectrum's dispersion.", "check_against_measurements": {"summary": "Against measurements on dense films and bulk glasses of oxides and oxynitrides, this method's mean error, and its root-mean-square error in a change, were: density 1% low and 5% (45 cases); Young's modulus 18% low and 21% (29 cases); index 1% high and 3% (34 cases); dielectric constant κ 3% low and 37% (76 cases); Tauc gap 13% low and 23% (31 cases, and 1 with no value). Over amorphous materials of all sorts, they were 1% high and 2% for 50 bond lengths, and 1% high and 13% for 53 coordination numbers. No formation energy or thermal conductivity was compared.", "properties": {"density": {"bar": "met", "least_change_taken_as_resolved": "12%"}, "Young's modulus": {"bar": "missed, with an error in a change of 21% (23% among films), against a bar of 11% and 64% for predicting no change", "least_change_taken_as_resolved": "26%"}, "refractive index": {"bar": "missed, with an error in a change of 4.1% among films, against a bar of 3.5% and 19% for predicting no change", "least_change_taken_as_resolved": "7%"}, "dielectric constant κ": {"bar": "missed, with an error in a change of 37% (45% among films), against a bar of 15% and 90% for predicting no change", "least_change_taken_as_resolved": "57%"}, "Tauc gap": {"bar": "missed, with an error in a change of 23%, against a bar of 9% and 39% for predicting no change", "least_change_taken_as_resolved": "26%"}, "mean bond length": {"bar": "missed, with an error in a change of 2.7% among films, against a bar of 2% and 22% for predicting no change", "least_change_taken_as_resolved": "4%"}, "mean coordination number": {"bar": "missed, with an error in a change of 13% (15% among films), against a bar of 10% and 69% for predicting no change", "least_change_taken_as_resolved": "17%"}}}, "caution": "Some of these results are doubtful; see the notes after them.", "atoms_in_the_cell": {"B": 4, "N": 24, "O": 38, "Si": 34}, "density_g_per_cm3": 2.459, "youngs_modulus_gpa": 121.276, "mean_coordination": 3.842, "mean_bond_length_angstrom": 1.653, "formation_energy_ev_per_atom": -2.093, "static_dielectric_constant": 5.204, "refractive_index": 1.666, "tauc_gap_ev": 4.819, "bulk_modulus_gpa": 79.217, "shear_modulus_gpa": 48.712, "electronic_dielectric_constant": 2.724, "hse06_gap_between_levels_at_gamma_ev": 4.393, "failures": [], "structure_from_the_learned_potential": {"cubic_cell_side_angstrom": 10.966, "positions_angstrom": {"B": [[4.628, 8.705, 9.611], [3.025, 9.522, 5.228], [3.344, 0.767, 3.767], [6.992, 9.949, 5.803]], "N": [[3.519, 10.763, 4.827], [4.352, 1.784, 3.995], [4.634, 3.991, 7.323], [2.797, 9.051, 6.561], [10.818, 8.797, 3.295], [5.531, 8.919, 10.682], [2.21, 3.422, 7.238], [1.038, 6.789, 2.484], [7.505, 3.68, 7.659], [3.031, 4.546, 0.837], [6.372, 4.962, 5.311], [2.793, 5.34, 9.051], [3.674, 2.612, 9.618], [7.8, 9.058, 6.258], [6.317, 0.068, 5.325], [2.56, 8.274, 4.346], [9.483, 4.142, 9.738], [0.132, 0.086, 1.572], [3.539, 6.048, 2.768], [1.805, 8.135, 8.886], [6.945, 1.733, 3.094], [0.459, 7.526, 6.637], [5.191, 7.597, 4.74], [10.231, 9.353, 8.747]], "O": [[1.243, 3.425, 10.026], [10.644, 2.617, 0.865], [0.362, 2.391, 5.494], [8.927, 6.601, 6.823], [7.684, 10.408, 9.764], [4.175, 1.276, 7.007], [10.81, 0.184, 4.382], [4.022, 9.727, 8.913], [8.322, 6.314, 10.837], [8.655, 1.127, 0.838], [2.379, 7.004, 0.261], [6.605, 10.704, 1.295], [7.943, 8.013, 8.804], [5.324, 0.609, 10.139], [2.147, 9.387, 1.859], [2.712, 0.507, 0.235], [10.842, 5.305, 0.372], [2.4, 0.831, 2.806], [1.586, 10.783, 8.386], [6.316, 6.991, 7.111], [6.201, 2.403, 5.713], [9.083, 8.725, 0.177], [10.449, 6.714, 9.151], [8.759, 1.541, 5.264], [0.078, 4.918, 6.4], [10.121, 6.357, 4.483], [4.67, 1.87, 1.283], [10.503, 0.8, 9.855], [4.544, 8.385, 2.233], [5.315, 6.219, 0.806], [10.31, 2.899, 7.71], [2.875, 6.175, 6.399], [10.398, 0.426, 7.049], [8.712, 10.603, 2.937], [7.029, 7.935, 1.657], [4.273, 7.421, 9.363], [9.222, 6.84, 2.164], [5.423, 3.976, 2.389]], "Si": [[10.922, 10.903, 8.506], [4.76, 0.914, 5.494], [10.446, 7.116, 3.115], [8.735, 9.167, 9.594], [10.323, 10.397, 3.034], [5.327, 2.372, 2.698], [7.726, 0.597, 2.057], [8.948, 3.572, 8.256], [10.232, 1.092, 0.495], [7.221, 1.489, 4.807], [5.531, 7.837, 1.072], [6.24, 3.891, 6.568], [1.479, 8.404, 2.941], [2.1, 7.576, 6.059], [2.762, 6.925, 9.656], [4.073, 1.404, 10.806], [4.495, 5.095, 1.698], [2.266, 6.014, 1.571], [4.116, 7.478, 3.543], [1.874, 10.961, 1.539], [9.687, 5.762, 10.212], [10.324, 6.327, 6.07], [10.308, 1.131, 5.583], [2.592, 9.513, 8.19], [3.703, 2.608, 7.822], [3.156, 4.904, 7.402], [0.579, 3.41, 6.741], [10.84, 3.766, 10.747], [5.908, 6.461, 5.617], [8.386, 7.491, 0.981], [2.754, 4.003, 10.174], [6.324, 10.438, 10.69], [0.197, 7.936, 8.35], [7.761, 7.701, 7.223]]}}, "structure_relaxed_by_dft": {"cubic_cell_side_angstrom": 10.946, "positions_angstrom": {"B": [[4.636, 8.684, 9.584], [3.023, 9.513, 5.216], [3.32, 0.791, 3.754], [6.968, 9.906, 5.777]], "N": [[3.49, 10.759, 4.81], [4.343, 1.792, 3.99], [4.62, 3.971, 7.295], [2.807, 9.04, 6.546], [10.794, 8.77, 3.296], [5.532, 8.904, 10.659], [2.205, 3.407, 7.232], [1.04, 6.77, 2.484], [7.49, 3.692, 7.635], [3.025, 4.548, 0.839], [6.331, 4.942, 5.272], [2.782, 5.331, 9.031], [3.665, 2.605, 9.604], [7.799, 9.038, 6.244], [6.298, 0.051, 5.298], [2.564, 8.256, 4.339], [9.453, 4.126, 9.737], [0.122, 0.069, 1.559], [3.538, 6.049, 2.766], [1.808, 8.124, 8.855], [6.932, 1.735, 3.095], [0.461, 7.513, 6.624], [5.193, 7.609, 4.736], [10.22, 9.338, 8.738]], "O": [[1.232, 3.417, 10.0], [10.643, 2.611, 0.883], [0.358, 2.392, 5.483], [8.915, 6.589, 6.821], [7.679, 10.404, 9.741], [4.158, 1.252, 7.004], [10.805, 0.175, 4.369], [4.031, 9.711, 8.886], [8.296, 6.303, 10.817], [8.633, 1.143, 0.836], [2.365, 7.004, 0.253], [6.591, 10.686, 1.295], [7.923, 7.998, 8.794], [5.32, 0.613, 10.112], [2.147, 9.375, 1.869], [2.708, 0.497, 0.229], [10.826, 5.299, 0.378], [2.374, 0.86, 2.794], [1.59, 10.776, 8.374], [6.307, 6.962, 7.095], [6.185, 2.376, 5.726], [9.07, 8.711, 0.182], [10.431, 6.692, 9.131], [8.744, 1.529, 5.256], [0.081, 4.907, 6.411], [10.116, 6.32, 4.476], [4.661, 1.865, 1.283], [10.474, 0.819, 9.83], [4.54, 8.389, 2.231], [5.313, 6.219, 0.809], [10.289, 2.886, 7.708], [2.876, 6.157, 6.38], [10.388, 0.42, 7.03], [8.689, 10.581, 2.935], [7.021, 7.935, 1.673], [4.273, 7.402, 9.335], [9.204, 6.814, 2.162], [5.424, 3.977, 2.375]], "Si": [[10.902, 10.891, 8.493], [4.751, 0.914, 5.481], [10.428, 7.09, 3.11], [8.723, 9.153, 9.577], [10.3, 10.369, 3.026], [5.317, 2.375, 2.695], [7.709, 0.604, 2.057], [8.921, 3.548, 8.257], [10.21, 1.092, 0.495], [7.207, 1.475, 4.804], [5.529, 7.835, 1.071], [6.22, 3.887, 6.545], [1.474, 8.386, 2.942], [2.103, 7.564, 6.056], [2.758, 6.915, 9.63], [4.067, 1.399, 10.786], [4.49, 5.097, 1.7], [2.262, 6.012, 1.563], [4.115, 7.477, 3.539], [1.864, 10.946, 1.535], [9.665, 5.75, 10.199], [10.308, 6.313, 6.065], [10.295, 1.121, 5.566], [2.597, 9.506, 8.172], [3.694, 2.59, 7.812], [3.153, 4.888, 7.389], [0.577, 3.399, 6.739], [10.817, 3.756, 10.739], [5.901, 6.45, 5.595], [8.37, 7.477, 0.986], [2.743, 3.996, 10.156], [6.32, 10.425, 10.668], [0.197, 7.921, 8.334], [7.748, 7.687, 7.212]]}}, "notes_on_the_results": {"known_limit": "Over the 6 cells of amorphous Si₉₁B₉ oxynitride with 38% N, 5 of the 20 B atoms have only two neighbours. The learned potential's fast quench often leaves such atoms, so boron's coordination here, and the properties that depend on it, needn't be a real glass's."}, "run_times": ["melt and quench on the learned potential PET-MAD-S 1.6 (with VASP's single points, to correct its pressure), 6 runs (98 to 100 atoms): 4,871 to 7,073 s each on 4 vCPUs (AMD EPYC).", "r²SCAN+rVV10 relaxation in VASP, 6 runs (98 to 100 atoms): 173 to 538 s each on 16 vCPUs (AMD EPYC, Intel Xeon).", "r²SCAN response to a field in VASP, 4 runs (98 to 100 atoms): 645 to 1,635 s each on 16 vCPUs (AMD EPYC, Intel Xeon).", "r²SCAN+rVV10 force constants in VASP, 4 runs (98 to 100 atoms): 393 to 530 s each on 16 vCPUs (AMD EPYC, Intel Xeon).", "r²SCAN+rVV10 elastic constants in VASP, 6 runs (98 to 100 atoms): 638 to 1,692 s each on 16 vCPUs (AMD EPYC, Intel Xeon).", "HSE06 levels in VASP, 4 runs (98 to 100 atoms): 102 to 399 s each on 16 vCPUs (AMD EPYC, Intel Xeon).", "r²SCAN optical spectrum in VASP, 4 runs (98 to 100 atoms): 294 to 815 s each on 16 vCPUs (AMD EPYC, Intel Xeon).", "r²SCAN response to a field in VASP (again, by damped steps, as the Born charges had missed their sum rule), 2 runs (98 to 100 atoms): 1,176 to 2,741 s each on 16 vCPUs (Intel Xeon)."]}